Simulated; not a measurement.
{"formula": "CaLa2VO6", "space_group": "P2_1/c", "property": "refractive index and optical absorption", "method": {"name": "r²SCAN+U by independent particles, moved to HSE06's gap, without excitons, local fields, phonons or spin–orbit coupling", "program": "dft", "known_error": "We have no test on magnets, and in our tests on 54 other crystals with direct gaps over 1.2 eV, it missed the refractive index measured below the gap by 3% on average."}, "notes": ["The onsets share the error of HSE06's gap. In our tests on seven magnetic oxides of Ti or V, HSE06's gap was 0.9 to 2.2 eV wider than the measured one.", "The remaining notes are on the crystal's structure and ground state.", "r²SCAN+U can choose the wrong magnetic order, or give one to a crystal that really has none.", "A U can give moments to a compound with one d electron that really has none, as it does the metal SrVO₃, and VO₂, whose ions really pair."], "caution": "Some of these results are doubtful; see the notes after them.", "values": {"refractive_index_at_long_wavelengths": 2.09, "electronic_permittivity": 4.36, "refractive_index_at_589_nm": 2.14, "refractive_index_at_589_nm_by_polarisation": {"at 49° from c": 2.09, "along b": 2.15, "at 15° from a": 2.19}, "birefringence_at_long_wavelengths": 0.091, "birefringence_at_589_nm": 0.102, "abbe_number": 24, "onset_of_direct_absorption_at_1_per_μm_eV": 2.99, "onset_above_band_gap_eV": 0.29, "onset_of_direct_absorption_at_10_per_μm_eV": 4.74, "direct_absorption_at_589_nm_per_μm": 0, "efficiency_of_an_ideal_solar_cell_0.5_μm_thick_by_direct_absorption_percent": 2.9}, "structure": {"cell": {"a": 5.637, "b": 5.831, "c": 9.848, "beta": 124.14}, "sites": [["Ca", "2a", 0, 0, 0], ["La", "4e", 0.2615, 0.0524, 0.7503], ["V", "2d", 0.5, 0, 0.5], ["O", "4e", 0.165, 0.0407, 0.2699], ["O", "4e", 0.2751, 0.6778, 0.0469], ["O", "4e", 0.3808, 0.2186, 0.062]], "relaxed_in": "r²SCAN+U (U = 1 eV on V)", "starting_structure": "a calculated one from the Alexandria database"}, "ground_state": {"method": "r²SCAN+U", "program": "dft", "energy_above_hull_meV_per_atom": 25, "magnetic_order": "ferromagnetic", "kind_of_order_is_decided_in_this_method": false}, "notes_on_the_results": {"notes": ["Every transition is moved up by 1.59 eV, which makes the least direct gap 2.81 eV, as in HSE06. The band gap in HSE06 is 2.70 eV, and without phonons nothing is absorbed between the two.", "The transition across r²SCAN+U's least direct gap, at Γ, is forbidden or nearly so: its Kane energy 2|p|²/m is under 0.01 eV. No transition at that point up to 3.0 eV higher has a mean Kane energy of 1 eV.", "Some polarisation reaches 1 per μm at 2.96 eV, and at 3.07 eV all of them do, a spread of 0.12 eV. The first polarisation lies along b and the last nearly perpendicular to the bc plane, 90° apart.", "Up to 10 eV, the mean ε₂, smoothed, has peaks of 0.60 at 3.2 eV, 2.8 at 5.9 eV, 5.6 at 7.7 eV and 6.3 at 9.5 eV.", "Sunlight (AM1.5G) offers 3.9 mA/cm² above the band gap of 2.70 eV, of which a film 500 nm thick on a mirror, with no reflection at its front, absorbs 1.3 by direct transitions. With only the radiative loss of a perfect absorber with that gap, a film's efficiency would be 2.9%. That is as uncertain as the absorption near the edge.", "The shift exceeds the gap that it corrects, so the strength of the absorption near the edge is uncertain. Where that absorption is strong, the index is uncertain too, even at long wavelengths. In a magnet one shift for all transitions is crude, and those within an ion's own shell, which colour many such crystals, are missing. r²SCAN+U misplaces the f levels of La, so the transitions from or to them are unreliable.", "The remaining notes are on the crystal's structure and ground state.", "The magnetic order is undecided, since the lowest states are too close to rank with confidence.", "The gap depends on the order: in r²SCAN+U and on the same k-points, another state, with opposed spins and no net moment, has a gap that is 0.20 eV wider."]}, "run_times": {"this_property": ["HSE06 single point with band energies (20 atoms, 36 k-points, bands at 6 k-points, spin-polarised): 1.7 min on 16 vCPUs (AMD EPYC).", "r²SCAN+U single point with independent-particle optics, 2 runs (20 atoms, 160 k-points, spin-polarised): 76 s (1 k-point for the optics, 94 empty bands) and 23 min (127 empty bands) on 16 vCPUs (AMD EPYC).", "Together these used 6.9 vCPU-hours."]}}